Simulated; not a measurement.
{"fragment": "Rh", "formula": "Rh", "covered_by": "AlCl*, 10 in the cell, or 9.9 a nm²", "face": "Rh(111)", "about": "Part of a network of reactions for the thermal atomic layer deposition of Rh on itself. The slab was cut from the crystal at rev-vdW-DF2's lattice (a = 3.811 Å), and is 6.6 Å thick, with its lowest 50% of atoms held. In rev-vdW-DF2's tests of this slab with Cl, CO and an adatom, a finer k-mesh than the energies' moved an energy of adsorption by up to 0.01 eV (0.6%), a wider cell (where the site was the same) by 0.04 eV (2.1%), and more held layers by 0.06 eV (3.0%), where the percentages are of those energies' mean size. The clean slab has no moment in rev-vdW-DF2, but r²SCAN+rVV10 has a magnetic state that is 3 meV an atom lower, which isn't used.", "method": "Plane-wave PAW DFT in our DFT code. rev-vdW-DF2 made the structures and vibrations, from starts that learned potentials proposed, and r²SCAN+rVV10, optB88-vdW and RPBE are single points on those structures. optB88-vdW is close kin to rev-vdW-DF2, so their agreement shows little. RPBE has no dispersion, so it binds large fragments too weakly, to the slab and to each other. A star marks what is adsorbed. Energies are electronic, with no zero-point energy unless they say so. PET-MAD ran with D3 dispersion. The slab is Rh64, with its lowest 32 atoms held, in a cell of 1.01 nm² by 25 Å, with a dipole correction. Its k-mesh is 2×2 shifted for structures and 3×3 shifted for energies, which are extrapolated from a Gaussian smearing of 0.2 eV. Each energy had a search for lower electronic states. rev-vdW-DF2's also tested for a magnet, and the other methods have spin only where it found one. In a bond or a structure the slab's atoms are marked (s) and the layer's (l), and z is from the slab's highest atom under the layer alone. Atoms count as bonded within 1.22 times the sum of their covalent radii plus 0.1 Å, and hollows of different stacking aren't told apart. Wavenumbers are with the slab held still, so by the reduced mass the stretch of a bond to one of its atoms is too low, by up to about half where that atom is much the lighter. The layer is held still too, so the stretch of a heavy atom's bond to one of its light atoms can be several times too low. The layer's copies are spectators, and whatever the equation names is added to them. Every structure has that same count, which stay whole on the slab but are arranged anew, and its energy is taken against the layer alone, as its own search arranged it, which needn't be the lowest way. What is added can squeeze the spectators into the rest of a small cell, which can cost more than on a wide face at this coverage. Only a metal atom that is added, bare or in a complex, may bond to spectators, and not if one of its ligands is their like. Any other bond to one counts as another species, and so as another step. Whether such a layer would form, or last at a process's temperature, isn't tested here.", "the_layer_alone_in_rev-vdW-DF2": {"copies_by_their_bonds": {"Al to 3 Rh": 9, "Al to 4 Rh": 1}, "contacts_of_bonding_length_between_copies": {"Al–Al": 13, "Al–Cl": 10}}, "known_errors": ["Against 9 binding energies of H, O and small molecules on Ru, Rh and Ir, derived from measurements, the mean absolute error was 0.33 eV (29% of the mean size) in rev-vdW-DF2, 0.49 (43%) in r²SCAN+rVV10, 0.33 (29%) in optB88-vdW and 0.29 (25%) in RPBE. In rev-vdW-DF2, all of them were too strong. RPBE's error is mostly that of NH₃ and two alkanes, which it binds too weakly or not at all. In rev-vdW-DF2, 7 differences between them of over 0.2 eV (0.61 on average) were 25% off, and 100% had the right sign. So rev-vdW-DF2 missed our pass mark (0.2 eV and 25%, with differences under 50% off and 85% right in sign). Trends between faces are barely tested. No measured case had a halogen, a precursor or a large ligand, or was on Mo or a compound.", "That check is of clean faces. Among spectators only two values were checked, water's binding among O on Ru and CO's barrier to burning among O on Rh (with 0.44 of a layer, against the measured 0.5), and the mean absolute error was 0.18 eV (20% of the mean size) in rev-vdW-DF2, 0.33 (37%) in r²SCAN+rVV10, 0.18 (21%) in optB88-vdW and 0.27 (30%) in RPBE. These are too few for a pass.", "A lower arrangement may exist. A fragment that is no step's reactant has seldom had such a start.", "Of 161 random states and tops on covered faces, a search twice as long from another seed found one lower by over 0.1 eV for 29 (18%), by 1.12 eV at most, and only a higher one for 25. It found one for 1 of the 2 that had none.", "In 14 random cases with no spin in the narrower cells, VASP's r²SCAN+rVV10 gave the saddles' heights over their two ends within 0.008 eV of this program's on average (1.0% of their mean size), and 0.04 eV at worst."], "search": "The learned potential PET-MAD relaxed 72 starts, and then 32 changes to the lowest. Some were set aside, as a spectator broke up (13 starts). Another learned potential relaxed the lowest again. DFT relaxed 5 of the proposed structures.", "reaction": "Rh(solid) → Rh*", "its_energy_eV": {"covered": {"rev-vdW-DF2": 0.46, "r²SCAN+rVV10": 0.41, "optB88-vdW": 0.53, "RPBE": 0.5, "range": "0.12 eV, 25% of their mean size (0.12 eV without RPBE)", "signs": "agree"}, "clean": {"rev-vdW-DF2": 1.55, "r²SCAN+rVV10": 1.62, "optB88-vdW": 1.47, "RPBE": 1.36}}, "rise_from_the_clean_face_eV": {"rev-vdW-DF2": -1.09, "r²SCAN+rVV10": -1.21, "optB88-vdW": -0.94, "RPBE": -0.87, "range": "0.34 eV, 33% of their mean size (0.27 eV without RPBE)", "signs": "agree"}, "in_rev-vdW-DF2": {"bonded": "Rh to 3 Rh; Rh to a spectator's Al (×4); Rh to a spectator's Cl (×2)", "bonded_on_the_clean_face": "Rh to 3 Rh", "bonds_to_the_slab_Å": {"Rh1–Rh(s)": [2.6, 2.71, 3.09]}, "bader_charge_e": -0.85, "work_function_eV": {"the_layer_alone": 5.01, "with_it": 4.99}, "wavenumbers_cm-1": "112 169 193", "to_the_nearest_spectators_Å": ["Rh1–Al(l) 2.36", "Rh1–Al(l) 2.50", "Rh1–Al(l) 2.56", "Rh1–Cl(l) 2.46", "Rh1–Al(l) 2.85", "Rh1–Cl(l) 2.54"], "structure_Å": "Rh1 0.00 0.00 1.92; Rh(s) -0.39 -1.09 -0.40; Rh(s) -1.73 1.21 -0.33; Rh(s) 0.95 1.22 -0.31; Al(l) -0.64 2.24 1.58; Al(l) 2.35 0.80 1.72; Al(l) -0.13 -2.54 1.60; Cl(l) -0.36 -1.72 3.65; Al(l) -2.82 0.35 1.68; Cl(l) 1.31 1.33 3.65"}, "run_times": ["a search for a fragment's layers with the learned potential PET-MAD (96 atoms): 2,758 s on 16 vCPUs (AMD EPYC).", "anneals by molecular dynamics, and relaxations with a learned potential, and not DFT (84 atoms): 102 s on one shared H100.", "relaxations with a learned potential, and not DFT, 2 runs (84 to 85 atoms): 1 to 2 s each on one shared H100.", "rev-vdW-DF2 relaxation of a slab in our DFT code, 10 runs (84 to 85 atoms): 61 to 643 s each on 16 vCPUs (AMD EPYC, Intel Xeon).", "rev-vdW-DF2 single point on a slab in our DFT code, with a search for lower electronic states, 3 runs (84 to 85 atoms): 100 to 377 s each on 16 vCPUs (AMD EPYC, Intel Xeon).", "a search for a fragment's poses with the learned potential PET-MAD (65 atoms): 33 s on 16 vCPUs (AMD EPYC).", "a search for a fragment's poses among spectators with the learned potential PET-MAD (85 atoms): 487 s on 16 vCPUs (Intel Xeon).", "r²SCAN+rVV10 single point on a slab in our DFT code, with a search for lower electronic states, 2 runs (84 to 85 atoms): 149 to 209 s each on 16 vCPUs (AMD EPYC).", "optB88-vdW single point on a slab in our DFT code, with a search for lower electronic states, 2 runs (84 to 85 atoms): 63 to 106 s each on 16 vCPUs (AMD EPYC, Intel Xeon).", "RPBE single point on a slab in our DFT code, with a search for lower electronic states, 2 runs (84 to 85 atoms): 39 to 47 s each on 16 vCPUs (AMD EPYC).", "rev-vdW-DF2 force constants of an adsorbate by finite differences in our DFT code (85 atoms): 231 s on 16 vCPUs (Intel Xeon)."]}